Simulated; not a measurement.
{"formula": "ThRh3", "space_group": "Pm-3m", "property": "relaxed structure and ground state", "method": {"name": "SCAN", "program": "VASP 6.6.1", "in_general": "The crystal is relaxed with density functional theory in VASP, a plane-wave PAW code, using SCAN, a meta-GGA functional, with spin. DFT starts from a learned potential's guess (PET-MAD or PET-OMat) where that lies near the starting structure, and from the starting structure too where the guess goes far. A few collinear magnetic orders are tried wherever a moment survives, and the relaxation keeps the starting symmetry unless such an order lowers it. All this is at 0 K, for perfectly ordered crystals, without zero-point energy, spin–orbit coupling, a Hubbard U or long-range dispersion forces. VASP gives the energies, forces and stresses, and our own optimiser moves the atoms and the cell, with the stress corrected for the finite cutoff."}, "notes": ["Thorium has no stable isotope, so this crystal is radioactive."], "structure": {"cell": {"a": 4.083}, "sites": [["Th", "1a", 0, 0, 0], ["Rh", "3c", 0, 0.5, 0.5]], "relaxed_in": "SCAN", "starting_structure": "a measured one from the Crystallography Open Database", "before_relaxation": {"space_group": "Pm-3m", "cell": {"a": 4.146}, "sites": [["Th", "1a", 0, 0, 0], ["Rh", "3c", 0, 0.5, 0.5]]}}, "values": {"volume_Å3_per_atom": 17.02, "density_g_per_cm3": 13.19, "formation_energy_eV_per_atom": -0.729, "band_gap_eV": 0.0, "magnetic_order": "none"}, "measured": ["Measured at an unlisted temperature: a = 4.146 Å (Murabayashi and Kleykamp, Journal of the Less-Common Metals 39, 235, 1975; COD 1522560). The relaxed volume is 4.5% smaller."], "notes_on_the_results": {"notes": ["Relaxed ThRh₃: space group Pm-3m, 4 atoms in the primitive cell, 17.02 Å³ per atom, 13.19 g/cm³", "Neighbours: Th has 12 Rh at 2.89 Å [cuboctahedron]. Rh has 4 Th at 2.89 Å and 8 Rh at 2.89 Å [cuboctahedron].", "Formation energy: −0.729 eV per atom, from fcc Th (space group Fm-3m) and fcc Rh (space group Fm-3m).", "Magnetism: no moments. No lower state came from starting with parallel spins.", "Band gap (SCAN): none, so it is a metal. The density of states at the Fermi level, averaged over about 0.1 eV, is 0.76 per eV per atom."]}, "run_times": {"this_calculation": ["VASP, SCAN single point, 3 runs (4 atoms, light settings): from 33 s (5×5×5 k-mesh, spin-polarised) to 1.9 min (500 k-points, spin-polarised) on 4 vCPUs, summing to 3.5 min.", "The learned potential PET-OMat, finite-difference Hessian to precondition DFT's relaxation, 2 runs (4 atoms): 7 to 8 s each on 4 vCPUs.", "VASP, SCAN relaxation, 2 runs (4 atoms, 3 steps): 2.9 min (250 k-points) and 3.0 min (1,458 k-points) on 4 vCPUs.", "VASP, SCAN single point with band energies (4 atoms, 686 k-points, bands at 78 k-points): 2.6 min on 4 vCPUs (AMD EPYC).", "Together these used 49 vCPU-minutes."]}}